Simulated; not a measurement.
{"formula": "Y6Ge2AsSe3", "space_group": "C2/m", "property": "relaxed structure and formation energy", "method": {"name": "r²SCAN+rVV10", "program": "dft"}, "notes": ["A learned potential took the relaxation's first steps, and DFT finished it. No distortion of lower symmetry was looked for, except any that an order of spins or orbitals brings, so the crystal may be unstable against one.", "The hull is built from a list of measured and predicted phases of these elements, in the same method. Most of those were relaxed by a learned potential and then loosely by DFT, which in a few left the potential's cell as it was.", "In our tests the cohesive energies of 22 transition metals missed by 0.4 eV per atom on average, and a compound carries its elements' errors in proportion.", "The states at the Fermi level are averaged over about 0.1 eV.", "A label such as Y1 counts that element's sites, in the structure's order.", "Our list of phases has no other structure of this formula, so none was compared."], "values": {"formation_energy_eV_per_atom": -1.786, "energy_above_hull_meV_per_atom": 0, "cohesive_energy_eV_per_atom": 5.56, "band_gap_eV": 0.0, "states_at_fermi_level_per_eV_per_atom": 0.17, "unenhanced_sommerfeld_coefficient_mJ_per_K2_per_mol_of_atoms": 0.41, "density_g_per_cm3": 5.58, "volume_Å3_per_atom": 24.57, "magnetic_order": "none", "dimensions_of_bonding": 3, "is_polar": false, "nearest_neighbours_Å": {"Y–Ge": 2.82, "Y–As": 2.87, "Y–Se": 2.95}, "neighbours": {"Y1": "2 Ge at 2.84 Å, 1 As at 2.88 Å and 3 Se (2 at 2.96 and 1 at 2.97 Å)", "Y2": "3 Ge at 2.86 Å and 3 Se at 2.97 Å", "Y3": "1 Ge at 2.82 Å, 2 As at 2.87 Å and 3 Se (2 at 2.95 and 1 at 2.96 Å)", "Ge": "6 Y (1 at 2.82, 2 at 2.84 and 3 at 2.86 Å) [octahedron]", "As": "6 Y (4 at 2.87 and 2 at 2.88 Å) [AsY₆ octahedron]", "Se1 and Se2": "6 Y at 2.95 to 2.97 Å [SeY₆ octahedron]"}, "shortest_distances_of_other_pairs_Å": {"Y–Y": 3.95}, "lowest_mixture_of_other_formulas": [{"formula": "Y2GeSe", "space_group": "I4_1/amd", "share_of_atoms": 0.444, "formation_energy_eV_per_atom": -1.663, "structure_is_by_analogy": true}, {"formula": "Y3GeSe2", "space_group": "Immm", "share_of_atoms": 0.333, "formation_energy_eV_per_atom": -1.843, "structure_is_from": "OQMD"}, {"formula": "Y4As3Se", "space_group": "I4/mmm", "share_of_atoms": 0.222, "formation_energy_eV_per_atom": -1.945, "structure_is_from": "Alexandria"}], "energy_above_that_mixture_meV_per_atom": 0}, "structure": {"cell": {"a": 17.941, "b": 4.106, "c": 8.229, "beta": 103.36}, "sites": [["Y", "4i", 0.1648, 0, 0.0928], ["Y", "4i", 0.1698, 0, 0.5757], ["Y", "4i", 0.4954, 0, 0.7549], ["Ge", "4i", 0.3337, 0, 0.6678], ["As", "2a", 0, 0, 0], ["Se", "2c", 0, 0, 0.5], ["Se", "4i", 0.3348, 0, 0.1661]], "relaxed_in": "r²SCAN+rVV10", "before_relaxation": {"source": "a calculated one from the Alexandria database", "space_group": "C2/m", "cell": {"a": 18.026, "b": 4.131, "c": 8.283, "beta": 103.37}, "sites": [["Y", "4i", 0.1647, 0, 0.0925], ["Y", "4i", 0.1694, 0, 0.5757], ["Y", "4i", 0.4958, 0, 0.7551], ["Ge", "4i", 0.3335, 0, 0.6675], ["As", "2a", 0, 0, 0], ["Se", "2c", 0, 0, 0.5], ["Se", "4i", 0.3346, 0, 0.1661]]}}, "notes_on_the_results": {"notes": ["Through its 1 As and 3 Se, Y1 shares edges with 5 Y, and corners with 10 Y (Y–As/Se–Y 87 to 180°). Through its 3 Se, Y2 shares edges with 3 Y, and corners with 9 Y (Y–Se–Y 87 to 180°). Through its 2 As and 3 Se, Y3 shares edges with 8 Y, and corners with 9 Y (Y–As/Se–Y 87 to 180°). That count leaves out Ge.", "The formation energy is relative to hcp Y (ferromagnetic in r²SCAN+rVV10, unlike the real metal; the moments lower that metal by about 40 meV per Y atom), diamond Ge, grey As and trigonal Se.", "The relaxed crystal is itself among the listed phases, one from Alexandria.", "No lower state came from starting with parallel spins."], "on_the_method": {"known_error": "On compounds with a large volume per atom in our tests, it missed measured formation enthalpies by 0.06 eV per atom and volumes by 1.7% on average. Its competing phases and elements may have used any of our builds. Put on one zero, their energies agreed within 0.13 meV per atom in nine of ten, but about one magnetic run in fifty ended in another state."}}, "run_times": {"relaxation_and_ground_state": ["The learned potential PET-MAD, first guess at the structure, which DFT may not use (12 atoms): 15 s on 4 vCPUs (AMD EPYC).", "r²SCAN+rVV10 single point (12 atoms, 36 k-points, spin-polarised): 20 s on 4 vCPUs (AMD EPYC).", "r²SCAN+rVV10 single point, 4 runs (12 atoms): from 8 s (135 k-points, light settings) to 18 s (288 k-points) on 16 vCPUs (AMD EPYC), summing to 48 s.", "r²SCAN+rVV10 relaxation (12 atoms, 135 k-points, 5 steps): 16 s on 16 vCPUs (AMD EPYC).", "r²SCAN+rVV10 single point with band energies (12 atoms, 160 k-points, bands at 225 k-points): 18 s on 16 vCPUs (AMD EPYC).", "Together these used 24 vCPU-minutes."]}}